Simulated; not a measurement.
{"formula": "Sr2Ag4InSn3", "space_group": "P-4m2", "property": "Mössbauer parameters", "of": {"nucleus": "119Sn"}, "method": {"name": "r²SCAN", "program": "dft", "known_error": "In our tests its isomer shifts missed 27 measured ones by 0.12 mm/s on average, and its splittings were typically a quarter off, and too large for tin(II)."}, "notes": ["The parameters are for atoms at rest. Velocities are for the γ ray of 23.87 keV. The splitting has the sign of eQVzz, for the excited level's tabulated quadrupole moment Q of −132 mb (Stone, IAEA, INDC(NDS)-0833, 2021). A site's number counts its element's sites in the structure's order.", "The isomer shift is against CaSnO₃ or SnO₂, from the density at the nucleus by a straight line that is fitted to the measured shifts of 27 sites. How well it ranks similar crystals hasn't been tested.", "Spin–orbit coupling is left out, which can move the gradients at and beside In and Sn. In our tests it moved some heavy elements' by next to nothing, and Bi's in Bi₂Se₃ by over half."], "values": {"sites": {"Sn1": {"isomer_shift_mm_per_s": 2.11, "quadrupole_splitting_mm_per_s": 0.78, "Vzz_1e21_V_per_m2": -9.38, "asymmetry": 0, "Vzz_axis": "along c"}, "Sn2": {"isomer_shift_mm_per_s": 1.92, "quadrupole_splitting_mm_per_s": -0.18, "Vzz_1e21_V_per_m2": 2.16, "asymmetry": 0.18, "Vzz_axis": "along c (towards a neighbouring Ag)"}}, "mean_isomer_shift_mm_per_s": 1.98}, "structure": {"cell": {"a": 4.635, "c": 11.8}, "sites": [["Sr", "2g", 0, 0.5, 0.2425], ["Ag", "1a", 0, 0, 0], ["Ag", "1b", 0.5, 0.5, 0], ["Ag", "2g", 0, 0.5, 0.639], ["In", "1c", 0.5, 0.5, 0.5], ["Sn", "1d", 0, 0, 0.5], ["Sn", "2g", 0, 0.5, 0.8686]], "relaxed_in": "r²SCAN", "starting_structure": "a calculated one from the Alexandria database"}, "ground_state": {"method": "r²SCAN", "program": "dft", "energy_above_hull_meV_per_atom": 17, "magnetic_order": "none"}, "notes_on_the_results": {"notes": ["At Sn1, a coarser mesh of k-points changes the quadrupole splitting by 0.06 mm/s.", "At Sn2, a coarser mesh of k-points changes the quadrupole splitting by 0.02 mm/s.", "By Löwdin's projections, Sn1's valence shell holds 1.46 s and 2.90 p electrons, of which the p orbital along the axis of Vzz holds 1.11 electrons, and the two across it 0.90 each on average; Sn2's valence shell holds 1.47 s and 3.23 p electrons, of which the p orbital along the axis of Vzz holds 1.04 electrons, and the two across it 1.09 each on average. These counts move charge from anions to cations, so they compare only between sites with like neighbours, and to about 0.03 electron. In our tests such counts followed large changes of a gradient, but not always those of about 10%. In a few test crystals an s electron was worth about +3.6 mm/s of shift, and a p electron −0.4."]}, "run_times": {"this_property": ["r²SCAN single point with electric field gradients (10 atoms, 1,568 k-points): 35 s on 16 vCPUs (AMD EPYC).", "r²SCAN single point with electric field gradients (10 atoms, 726 k-points): 52 s on 4 vCPUs (AMD EPYC).", "r²SCAN single point (10 atoms, 384 k-points): 40 s on 4 vCPUs (AMD EPYC).", "Together these used 15 vCPU-minutes."]}}